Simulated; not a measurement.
{"formula": "SrNi2GeP", "space_group": "I4mm", "property": "plasma frequency and Fermi velocity", "method": {"name": "r²SCAN", "program": "The DFT code and BoltzTraP2 26.3.1", "known_error": "In our tests on 28 metals, its plasma frequencies missed the measured ones by 13% in the median and were mostly too high, most of all in the magnets Fe and FeSn, at 1.7 and 2.6 times the measured."}, "notes": ["BoltzTraP2 interpolated the bands from 264 irreducible k-points. The sums over the Fermi surface are at 300 K, without spin–orbit coupling. The plasma frequency is Drude's, unscreened. All electrons are taken to have one mean free path λ, which isn't calculated. Correlations that make electrons heavier are left out."], "structure": {"cell": {"a": 4.036, "c": 10.392}, "sites": [["Sr", "2a", 0, 0, 0], ["Ni", "4b", 0, 0.5, 0.2404], ["Ge", "2a", 0, 0, 0.3563], ["P", "2a", 0, 0, 0.6445]], "relaxed_in": "r²SCAN", "starting_structure": "a calculated one from the Open Quantum Materials Database"}, "values": {"plasma_frequency_eV": 4.82, "rms_fermi_velocity_1e5_m_per_s": 5.14, "resistivity_times_mean_free_path_1e-16_ohm_m2": 11.4, "lowest_plasma_frequency_eV": 4.7, "highest_plasma_frequency_eV": 4.88, "resistivity_times_mean_free_path_along_best_axis_1e-16_ohm_m2": 10.2, "resistivity_times_mean_free_path_along_worst_axis_1e-16_ohm_m2": 15.0}, "ground_state": {"method": "r²SCAN", "program": "dft", "energy_above_hull_meV_per_atom": 24, "magnetic_order": "none"}, "notes_on_the_results": {"notes": ["The plasma frequency is 4.88 eV in the ab plane and 4.70 along c, with a root mean square of 4.82. On their own k-mesh, these sums have 0.57 states per eV and atom at the Fermi level.", "The resistivity times λ is 10.2 × 10⁻¹⁶ Ω m² in the ab plane and 15.0 along c, with a harmonic mean of 11.4."]}, "run_times": {"this_property": ["r²SCAN single point with band energies, 3 runs (5 atoms, 512 k-points): from 13 s (bands at 89 k-points) to 26 s (bands at 320 k-points) on 4 vCPUs (AMD EPYC), summing to 59 s.", "BoltzTraP2, band interpolation and Boltzmann transport, 2 runs (5 atoms, 5 bands): 7 s (89 irreducible k-points) and 8 s (264 irreducible k-points) on 4 vCPUs (AMD EPYC).", "Together these used 4.9 vCPU-minutes."]}}